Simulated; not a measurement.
{"formula": "Mg2Ag8Ga", "space_group": "C2/m", "property": "electric field gradients and quadrupole couplings", "method": {"name": "r²SCAN", "program": "dft", "known_error": "In our tests on 74 crystals, 83 quadrupole couplings of various elements lay typically 10% from the measured ones, and within 25% four times in five, though small ones can be far off."}, "notes": ["The gradients are for atoms at rest. Vzz is the tensor's principal value of largest size. A coupling is the size of eQVzz/h, for the isotope's tabulated quadrupole moment Q (Stone, IAEA, INDC(NDS)-0833, 2021). A site's number counts its element's sites in the structure's order."], "caution": "Some of these results are doubtful; see the notes after them.", "values": {"sites": {"Mg": {"Vzz_1e21_V_per_m2": 0.19, "asymmetry": 0.1, "isotope": "25Mg", "quadrupole_coupling_size_MHz": 0.911, "highest_NQR_line_MHz": 0.273}, "Ag1": {"Vzz_1e21_V_per_m2": 2.3, "asymmetry": 0.28}, "Ag2": {"Vzz_1e21_V_per_m2": 1.54, "asymmetry": 0.05}, "Ag3": {"Vzz_1e21_V_per_m2": -4.06, "asymmetry": 0.33}, "Ag4": {"Vzz_1e21_V_per_m2": -2.0, "asymmetry": 0.99}, "Ga": {"Vzz_1e21_V_per_m2": 0.95, "asymmetry": 0.62, "Vzz_axis": "along b", "isotope": "69Ga", "quadrupole_coupling_size_MHz": 3.92, "highest_NQR_line_MHz": 2.08}}}, "structure": {"cell": {"a": 14.63, "b": 4.171, "c": 6.518, "beta": 106.61}, "sites": [["Mg", "4i", 0.2785, 0, 0.3525], ["Ag", "4i", 0.0923, 0, 0.445], ["Ag", "4i", 0.1777, 0, 0.9072], ["Ag", "4i", 0.3607, 0, 0.8183], ["Ag", "4i", 0.4582, 0, 0.273], ["Ga", "2a", 0, 0, 0]], "relaxed_in": "r²SCAN", "starting_structure": "a calculated one from the Alexandria database"}, "ground_state": {"method": "r²SCAN", "program": "dft", "energy_above_hull_meV_per_atom": 20, "magnetic_order": "none"}, "notes_on_the_results": {"notes": ["At Ga, a coarser mesh of k-points changes the gradient by 15%.", "By Löwdin's projections, Ga's p orbital along the axis of Vzz holds 0.89 electrons, and the two across it 0.95 each on average. These counts move charge from anions to cations, so they compare only between sites with like neighbours, and to about 0.03 electron. In our tests an imbalance of under 0.2 electron followed the gradient poorly.", "At Mg, Ag1, Ag2, Ag3 and Ag4, a coarser mesh of k-points may change the gradient by up to a quarter, or by 0.04 × 10²¹ V/m² where it is small.", "Where the asymmetry is near 1, Vzz's sign and axis say little."]}, "run_times": {"this_property": ["r²SCAN single point with electric field gradients, 2 runs (11 atoms): 16 s (450 k-points) and 40 s (1,080 k-points) on 16 vCPUs (AMD EPYC).", "r²SCAN single point (11 atoms, 450 k-points): 23 s on 16 vCPUs (AMD EPYC).", "Together these used 21 vCPU-minutes."]}}